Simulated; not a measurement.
{"material": "amorphous Ta₀.₉Hf₀.₁O₂.₄₅ on monolayer MoS₂", "family": "amorphous insulators on monolayer channels", "design": {"channel": "MoS2", "host": "Ta", "guest": "Hf", "share": 0.1, "nitrogen": 0}, "what": "one periodic stack of amorphous Ta₀.₉Hf₀.₁O₂.₄₅ and monolayer MoS₂, with two interfaces", "formula": "Hf3Mo12Ta28H8O80S24", "method": "A stack is periodic, with one perfect trigonal prismatic sheet of 12 formula units between the two faces of a film of the insulator. The film was melted and quenched alone by the learned potential PET-MAD, with every mass set to 25 u, and four hydrogens on each face, which extra anions balance (two H₂O in an oxide). Restraints kept it within 21 Å, the anions apart, and each hydrogen on an anion near its face. That potential, with D3's dispersion, laid the sheet on the film and set the stack's height. Then r²SCAN+rVV10 relaxed its atoms for up to about eight steps at Γ, and r²SCAN at one other k-point lined up the sheet and the film's middle by the potentials at their atoms. The insulator's edges are medians over 6 cells of the glass alone, which PET-MAD quenched and r²SCAN relaxed. They are from PBE0 with 1/ε∞ of exact exchange, in one snapshot of PET-MAD's zero-point and 300 K vibrations. The sheet is cut from the 2H crystal, as r²SCAN+rVV10 relaxes that. Its edges are the free sheet's in HSE06, each moved as spin–orbit coupling moves r²SCAN's. The code is our DFT code, but for the crystal, the spin–orbit shifts and the glass's ε∞, which are VASP's.", "check_against_measurements": {"summary": "This method failed its check, against 20 barriers for holes by photoemission on MoS₂ and WS₂ of one or more layers. A change of insulator was 1.31 eV off (root mean square), where 0.5 was allowed and predicting no change gives 1.28. The values were 1.0 eV off, and the worst, one each of TiO₂ and ZnO, 2.5 eV. Three changes of channel on silica were 0.95 eV off, against 0.57. Six conduction edges by internal photoemission were from 0.4 eV too low to 1.4 eV too high. These figures are from before hydrogen was tethered to the anions in the melt. The channel's gap, which the barrier for electrons subtracts, is unchecked, as are the density, the permittivity and the bonds.", "properties": {}}, "caveats": ["The barriers rest on the dipoles of the film's faces, which the potential and the assumed amount of hydrogen set, and the standard errors leave that out. The potential feels no long-range field, and nothing keeps a film unpolarised. So a stack's barriers are for the film's middle, between faces whose own can differ by 2 eV. An insulator that is grown on a sheet may meet it quite differently, and its screening of the sheet's gap isn't included.", "A stack has a gap if r²SCAN gives it over 0.3 eV at its one k-point. The others are averaged in, and the mean is unsound if they are the majority.", "By our own rule, a cell is partly crystallised if its cations' strongest Bragg peak is over half a perfect crystal's. Glassy ones have 0.15 to 0.4 of it, and some lie between.", "The hybrid's gaps of these glasses can miss those of real films by about 2 eV either way. Silica's is 9.9 eV against a measured 8.9 (Afanas'ev and Stesmans, 2000).", "The quick quench leaves defects in some films, such as molecules of water, or silicon with under four anions."], "this_stack": {"electron_barrier_ev": 1.122, "hole_barrier_ev": 2.422, "r2scan_gap_at_one_k_point_ev": 2.143}, "mean_of_all_stacks": {"electron_barrier_ev": 1.193, "hole_barrier_ev": 2.344, "percent_with_a_gap": 100.0}, "partly_crystallised": false, "strongest_bragg_peak_of_the_cations": 0.248, "closest_pair_across_without_hydrogen": {"atoms": "S–O", "angstrom": 3.15}, "hydrogens_on_no_anion": 0, "oxygens_with_two_or_more_hydrogens": 3, "quench_ps": 14.1, "structure_from_learned_potential": {"lattice_angstrom": [[11.0, 0.0, 0.0], [-5.5, 9.526, 0.0], [0.0, 0.0, 25.322]], "sites_fractional": [["Mo", 0.1544, 0.6593, 0.0634], ["S", 0.8195, 0.3261, 0.0017], ["S", 0.8204, 0.3256, 0.1245], ["Mo", 0.3208, 0.9927, 0.0635], ["S", 0.9875, 0.6595, 0.0023], ["S", 0.9875, 0.6593, 0.125], ["Mo", 0.1544, 0.1596, 0.0635], ["S", 0.8213, 0.8247, 0.002], ["S", 0.8208, 0.8265, 0.1249], ["Mo", 0.3226, 0.4925, 0.063], ["S", 0.9875, 0.1588, 0.0014], ["S", 0.9854, 0.1589, 0.124], ["Mo", 0.4876, 0.825, 0.0634], ["S", 0.1549, 0.4929, 0.0019], ["S", 0.1539, 0.4905, 0.1237], ["Mo", 0.4883, 0.3265, 0.0633], ["S", 0.1535, 0.9922, 0.0025], ["S", 0.1542, 0.9933, 0.1252], ["Mo", 0.6543, 0.6587, 0.0636], ["S", 0.3219, 0.3258, 0.0019], ["S", 0.3222, 0.3268, 0.1246], ["Mo", 0.82, 0.9918, 0.0628], ["S", 0.4887, 0.6594, 0.002], ["S", 0.4877, 0.659, 0.1247], ["Mo", 0.6536, 0.1591, 0.0632], ["S", 0.3213, 0.8257, 0.0023], ["S", 0.3216, 0.8267, 0.1247], ["Mo", 0.8203, 0.4925, 0.0635], ["S", 0.4874, 0.1594, 0.0022], ["S", 0.4878, 0.1599, 0.1248], ["Mo", 0.9875, 0.8258, 0.0638], ["S", 0.6547, 0.4929, 0.002], ["S", 0.6543, 0.4928, 0.1252], ["Mo", 0.986, 0.3249, 0.0626], ["S", 0.653, 0.992, 0.0018], ["S", 0.6541, 0.9928, 0.1245], ["Ta", 0.254, 0.3264, 0.643], ["Ta", 0.2077, 0.7719, 0.3655], ["O", 0.0835, 0.2024, 0.3485], ["Ta", 0.3089, 0.6473, 0.5649], ["O", 0.2464, 0.6535, 0.2363], ["Ta", 0.23, 0.1624, 0.4913], ["O", 0.9975, 0.851, 0.8149], ["O", 0.6611, 0.2431, 0.7585], ["O", 0.1358, 0.186, 0.2194], ["Ta", 0.336, 0.056, 0.691], ["O", 0.9825, 0.5626, 0.7662], ["O", 0.0137, 0.0817, 0.7713], ["O", 0.2801, 0.9881, 0.623], ["O", 0.3495, 0.1156, 0.7776], ["O", 0.6574, 0.0644, 0.6784], ["O", 0.6628, 0.1275, 0.366], ["O", 0.2152, 0.747, 0.5715], ["O", 0.773, 0.0007, 0.6048], ["Ta", 0.0793, 0.4939, 0.7199], ["O", 0.9224, 0.3349, 0.3262], ["O", 0.8187, 0.8588, 0.5389], ["O", 0.1805, 0.0591, 0.3102], ["O", 0.5825, 0.3442, 0.3756], ["O", 0.7889, 0.7146, 0.3951], ["O", 0.2525, 0.1798, 0.7034], ["O", 0.2036, 0.416, 0.7044], ["O", 0.3003, 0.3736, 0.7926], ["O", 0.6824, 0.9544, 0.4897], ["O", 0.7526, 0.907, 0.722], ["O", 0.6307, 0.8311, 0.3993], ["O", 0.6965, 0.3832, 0.2871], ["O", 0.9281, 0.6124, 0.5944], ["Ta", 0.3985, 0.5451, 0.7505], ["O", 0.2357, 0.5888, 0.7704], ["O", 0.3872, 0.7744, 0.4005], ["O", 0.4027, 0.1841, 0.5057], ["O", 0.5062, 0.9552, 0.8206], ["O", 0.448, 0.7309, 0.7099], ["O", 0.4138, 0.3365, 0.2783], ["O", 0.4067, 0.947, 0.7232], ["O", 0.8599, 0.509, 0.3791], ["O", 0.4751, 0.7718, 0.5971], ["O", 0.8866, 0.9177, 0.3195], ["O", 0.2663, 0.4789, 0.6017], ["Hf", 0.101, 0.7787, 0.6257], ["O", 0.1091, 0.0293, 0.538], ["O", 0.4677, 0.7, 0.8069], ["O", 0.2968, 0.9869, 0.8972], ["O", 0.8532, 0.726, 0.7348], ["O", 0.9301, 0.7938, 0.4749], ["O", 0.1993, 0.3164, 0.4968], ["O", 0.2211, 0.8019, 0.8021], ["Ta", 0.5669, 0.4465, 0.3207], ["Ta", 0.0235, 0.3213, 0.4976], ["Ta", 0.7746, 0.8335, 0.4656], ["O", 0.7202, 0.4477, 0.6825], ["O", 0.9129, 0.3228, 0.7103], ["Ta", 0.0491, 0.7571, 0.7681], ["Ta", 0.6687, 0.5795, 0.6983], ["O", 0.196, 0.0965, 0.4233], ["O", 0.5119, 0.1949, 0.662], ["O", 0.6049, 0.8613, 0.3036], ["O", 0.2785, 0.4777, 0.4027], ["O", 0.6737, 0.7088, 0.6501], ["O", 0.5875, 0.5804, 0.7652], ["Ta", 0.21, 0.2358, 0.2816], ["O", 0.0089, 0.3437, 0.426], ["Ta", 0.953, 0.9958, 0.5854], ["O", 0.9416, 0.1424, 0.5318], ["O", 0.126, 0.702, 0.4344], ["Ta", 0.7553, 0.3332, 0.3471], ["Ta", 0.7247, 0.2534, 0.6835], ["Ta", 0.4406, 0.6369, 0.4269], ["O", 0.9843, 0.8777, 0.6266], ["Ta", 0.0466, 0.0067, 0.3683], ["Ta", 0.2105, 0.1807, 0.7846], ["O", 0.8154, 0.2663, 0.5091], ["O", 0.8011, 0.3012, 0.6121], ["O", 0.0579, 0.4717, 0.5404], ["O", 0.0671, 0.8356, 0.3742], ["O", 0.5943, 0.6559, 0.4692], ["O", 0.8661, 0.5255, 0.4859], ["O", 0.3815, 0.9315, 0.3372], ["O", 0.2002, 0.1347, 0.8552], ["Ta", 0.5232, 0.1345, 0.8071], ["Ta", 0.8462, 0.4485, 0.556], ["O", 0.1401, 0.78, 0.2863], ["Ta", 0.3863, 0.8007, 0.7749], ["O", 0.6966, 0.629, 0.2879], ["O", 0.5613, 0.2226, 0.8674], ["O", 0.1165, 0.625, 0.6691], ["Ta", 0.9344, 0.66, 0.4321], ["Hf", 0.4906, 0.209, 0.5778], ["O", 0.9126, 0.9904, 0.4231], ["O", 0.1539, 0.594, 0.3427], ["Ta", 0.5487, 0.9332, 0.3581], ["O", 0.4502, 0.4692, 0.687], ["O", 0.7367, 0.8498, 0.8308], ["O", 0.1389, 0.8676, 0.7071], ["O", 0.2092, 0.4145, 0.2924], ["O", 0.6536, 0.3886, 0.5596], ["O", 0.56, 0.0732, 0.5615], ["O", 0.5222, 0.5749, 0.3612], ["Ta", 0.7269, 0.0815, 0.5429], ["O", 0.3514, 0.6357, 0.494], ["Ta", 0.8568, 0.89, 0.7744], ["Ta", 0.7117, 0.7653, 0.3363], ["O", 0.3575, 0.2795, 0.5987], ["Hf", 0.6172, 0.8616, 0.6591], ["Ta", 0.1072, 0.3974, 0.3556], ["O", 0.0769, 0.1795, 0.6243], ["H", 0.1792, 0.7375, 0.2608], ["H", 0.1612, 0.8742, 0.2767], ["H", 0.2205, 0.6185, 0.2008], ["H", 0.2326, 0.5722, 0.2568], ["H", 0.2921, 0.9116, 0.876], ["H", 0.3948, 0.0533, 0.9048], ["H", 0.2267, 0.0722, 0.8746], ["H", 0.6319, 0.7932, 0.8265]]}, "structure_after_r2scan": {"lattice_angstrom": [[11.0, 0.0, 0.0], [-5.5, 9.526, 0.0], [0.0, 0.0, 25.322]], "sites_fractional": [["Mo", 0.1468, 0.6663, 0.0504], ["S", 0.8132, 0.3324, 0.9886], ["S", 0.8133, 0.3324, 0.1121], ["Mo", 0.3129, 0.9995, 0.0509], ["S", 0.9803, 0.6663, 0.9887], ["S", 0.9802, 0.6659, 0.1122], ["Mo", 0.1471, 0.1667, 0.0507], ["S", 0.814, 0.8327, 0.9887], ["S", 0.8137, 0.833, 0.1122], ["Mo", 0.3145, 0.4998, 0.0504], ["S", 0.9807, 0.1662, 0.9886], ["S", 0.9799, 0.166, 0.1122], ["Mo", 0.4807, 0.8332, 0.0503], ["S", 0.1471, 0.4995, 0.9889], ["S", 0.1469, 0.4989, 0.1117], ["Mo", 0.4802, 0.3333, 0.0505], ["S", 0.1468, 0.9999, 0.989], ["S", 0.1465, 0.9999, 0.1125], ["Mo", 0.6473, 0.6662, 0.0504], ["S", 0.3138, 0.3331, 0.9887], ["S", 0.3143, 0.3334, 0.1123], ["Mo", 0.814, 0.9996, 0.0503], ["S", 0.4809, 0.6666, 0.9887], ["S", 0.4808, 0.6666, 0.1121], ["Mo", 0.647, 0.1659, 0.0504], ["S", 0.3136, 0.8337, 0.9889], ["S", 0.3136, 0.8327, 0.1122], ["Mo", 0.8135, 0.4992, 0.0504], ["S", 0.4796, 0.1657, 0.9895], ["S", 0.4805, 0.1666, 0.1123], ["Mo", 0.9804, 0.8329, 0.0506], ["S", 0.647, 0.4995, 0.9887], ["S", 0.6471, 0.4996, 0.1122], ["Mo", 0.9797, 0.3321, 0.0503], ["S", 0.6475, 0.9996, 0.9885], ["S", 0.6474, 0.9995, 0.112], ["Ta", 0.2566, 0.3243, 0.6473], ["Ta", 0.2113, 0.772, 0.3675], ["O", 0.0859, 0.2021, 0.3518], ["Ta", 0.308, 0.6435, 0.5686], ["O", 0.2296, 0.6395, 0.2343], ["Ta", 0.2344, 0.1612, 0.4958], ["O", 0.002, 0.85, 0.8196], ["O", 0.6422, 0.221, 0.7616], ["O", 0.1428, 0.1883, 0.2206], ["Ta", 0.3393, 0.0543, 0.696], ["O", 0.9843, 0.5588, 0.7724], ["O", 0.0132, 0.0757, 0.7734], ["O", 0.28, 0.9826, 0.6289], ["O", 0.3456, 0.1113, 0.7824], ["O", 0.6587, 0.058, 0.6814], ["O", 0.6657, 0.1288, 0.3707], ["O", 0.2158, 0.7442, 0.577], ["O", 0.7745, 0.9963, 0.6087], ["Ta", 0.079, 0.4899, 0.7258], ["O", 0.9261, 0.3364, 0.3307], ["O", 0.825, 0.8579, 0.5424], ["O", 0.1834, 0.0612, 0.3137], ["O", 0.5883, 0.3476, 0.3811], ["O", 0.7928, 0.7176, 0.4], ["O", 0.2564, 0.1795, 0.7072], ["O", 0.2038, 0.4132, 0.7078], ["O", 0.3023, 0.3701, 0.7957], ["O", 0.689, 0.9569, 0.4948], ["O", 0.7481, 0.897, 0.7275], ["O", 0.6341, 0.8323, 0.4036], ["O", 0.7005, 0.3825, 0.2922], ["O", 0.9306, 0.6078, 0.6005], ["Ta", 0.4004, 0.541, 0.7546], ["O", 0.2378, 0.5846, 0.775], ["O", 0.3907, 0.7731, 0.4025], ["O", 0.4077, 0.1836, 0.5095], ["O", 0.5138, 0.9467, 0.8245], ["O", 0.4489, 0.7265, 0.7137], ["O", 0.4164, 0.3353, 0.2835], ["O", 0.4066, 0.9425, 0.7283], ["O", 0.8655, 0.513, 0.3835], ["O", 0.4741, 0.7666, 0.6015], ["O", 0.8904, 0.9176, 0.3234], ["O", 0.2695, 0.4761, 0.6053], ["Hf", 0.1023, 0.7764, 0.6316], ["O", 0.1125, 0.0301, 0.5428], ["O", 0.4696, 0.6922, 0.8109], ["O", 0.3313, 0.9971, 0.8844], ["O", 0.8552, 0.7217, 0.7394], ["O", 0.9396, 0.801, 0.4778], ["O", 0.2019, 0.3142, 0.5006], ["O", 0.2244, 0.7976, 0.8061], ["Ta", 0.5709, 0.4464, 0.3252], ["Ta", 0.0279, 0.3218, 0.502], ["Ta", 0.7807, 0.8373, 0.4689], ["O", 0.7204, 0.4419, 0.6879], ["O", 0.9101, 0.3187, 0.716], ["Ta", 0.0516, 0.7538, 0.7733], ["Ta", 0.6709, 0.576, 0.7022], ["O", 0.1965, 0.0927, 0.428], ["O", 0.5135, 0.191, 0.6647], ["O", 0.6109, 0.8626, 0.3077], ["O", 0.2826, 0.4783, 0.406], ["O", 0.6777, 0.7056, 0.6534], ["O", 0.5897, 0.5762, 0.7688], ["Ta", 0.2125, 0.2372, 0.2834], ["O", 0.0138, 0.3461, 0.4301], ["Ta", 0.9557, 0.9941, 0.5899], ["O", 0.945, 0.1442, 0.5374], ["O", 0.1329, 0.7067, 0.4374], ["Ta", 0.7603, 0.3353, 0.3524], ["Ta", 0.7217, 0.2459, 0.6896], ["Ta", 0.4449, 0.6385, 0.431], ["O", 0.9859, 0.8756, 0.6313], ["Ta", 0.0513, 0.0074, 0.3716], ["Ta", 0.2095, 0.1772, 0.7877], ["O", 0.8202, 0.2687, 0.513], ["O", 0.796, 0.2944, 0.6158], ["O", 0.0634, 0.4722, 0.5453], ["O", 0.0696, 0.8359, 0.3765], ["O", 0.599, 0.6584, 0.4727], ["O", 0.8751, 0.532, 0.4914], ["O", 0.3853, 0.9314, 0.3402], ["O", 0.1938, 0.1383, 0.8595], ["Ta", 0.5147, 0.1214, 0.8162], ["Ta", 0.8488, 0.4466, 0.5606], ["O", 0.1433, 0.776, 0.2885], ["Ta", 0.3896, 0.7963, 0.7793], ["O", 0.7023, 0.6288, 0.2931], ["O", 0.5848, 0.2289, 0.8709], ["O", 0.1176, 0.6232, 0.6756], ["Ta", 0.9412, 0.6639, 0.4365], ["Hf", 0.4979, 0.2124, 0.5812], ["O", 0.9151, 0.9943, 0.4267], ["O", 0.1559, 0.5926, 0.3465], ["Ta", 0.553, 0.9345, 0.3618], ["O", 0.4522, 0.4671, 0.6903], ["O", 0.7401, 0.844, 0.8362], ["O", 0.1399, 0.8664, 0.7127], ["O", 0.2092, 0.4132, 0.295], ["O", 0.6577, 0.3931, 0.5624], ["O", 0.5616, 0.0722, 0.5646], ["O", 0.5264, 0.5756, 0.3655], ["Ta", 0.7315, 0.0836, 0.5482], ["O", 0.3549, 0.6374, 0.4976], ["Ta", 0.8571, 0.8842, 0.7788], ["Ta", 0.7147, 0.7662, 0.34], ["O", 0.359, 0.2752, 0.6026], ["Hf", 0.6178, 0.8552, 0.6629], ["Ta", 0.1113, 0.3968, 0.3596], ["O", 0.0792, 0.1773, 0.6291], ["H", 0.1755, 0.7273, 0.2624], ["H", 0.1624, 0.868, 0.2768], ["H", 0.2035, 0.6086, 0.1983], ["H", 0.2204, 0.5581, 0.2536], ["H", 0.2928, 0.8967, 0.8826], ["H", 0.3979, 0.0324, 0.9136], ["H", 0.2048, 0.0693, 0.8792], ["H", 0.6356, 0.7873, 0.8314]]}, "definitions": "The barrier for holes is the channel's valence edge less the insulator's, and that for electrons is the insulator's conduction edge less the channel's. By our own rule, the glass's valence edge passes over one filled level for every 20 anions, which in oxides usually puts it 0.2 to 0.7 eV under the highest, and with nitrogen can put it further. Its conduction edge passes over up to as many empty levels that are spread over fewer than ten atoms.", "run_times": ["r²SCAN and HSE06 on the channel in our DFT code, 2 runs (3 to 12 atoms): 8 to 30 s each on 16 vCPUs (AMD EPYC, Intel Xeon).", "melt, quench and vibrations of the glass with PET-MAD, 6 runs (100 atoms): 1,590 to 1,985 s each on 4 vCPUs (AMD EPYC).", "r²SCAN relaxation of the glass in our DFT code, 6 runs (100 atoms): 165 to 435 s each on 16 vCPUs (AMD EPYC, Intel Xeon).", "levels of the glass in our DFT code, once with HSE06 and twice with dielectric-dependent PBE0, 6 runs (100 atoms): 236 to 501 s each on 16 vCPUs (AMD EPYC).", "melt and quench of the film with PET-MAD, 16 runs (119 atoms): 1,357 to 2,271 s each on 4 vCPUs (AMD EPYC, Intel Xeon).", "relaxation of the sheet on the film with PET-MAD and D3, 16 runs (155 atoms): 177 to 1,495 s each on 4 vCPUs (AMD EPYC, Intel Xeon).", "r²SCAN+rVV10 relaxation of the stack in our DFT code, 16 runs (155 atoms): 76 to 214 s each on 16 vCPUs (AMD EPYC, Intel Xeon)."]}